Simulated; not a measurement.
{"formula": "LiSiH6I", "space_group": "P1", "property": "orbital make-up of the electronic states", "method": {"name": "r²SCAN+rVV10, with Löwdin's projections of the states", "program": "our DFT code", "known_error": "In our tests on 61 crystals, our DFT code and VASP agreed within 0.05 eV on a centre and 1 point on a share nine times in ten, but another choice of orbitals often changes a share by 10 to 60% of itself, and typically moves a centre by 0.1 eV, or by 0.3 for an early metal's d and 0.7 for a metal's p."}, "notes": ["Our DFT code projects the states on free atoms' orbitals, made orthogonal by Löwdin's method, and our own script averages over energy, so counts and shares are approximate.", "A shell's centre is the mean energy of the middle 80% of its filled states, over all its element's atoms, and its marks are the means around their 10% and 90% points. Its count includes its share of the bonds, so a formally empty shell has one too.", "Energies are from the valence-band top, and states are counted down to −12 eV, or −17 for Si 3p and I 5p. A shell may have gaps between its marks, so its centre is a mean and needn't be a level. Weight in a distant band can pull a mark far out, and the centre too.", "The shares of the highest filled and the lowest empty state are means over any states that are degenerate with them. Those within 0.3 eV can differ, since a flatter band nearby can outweigh that state.", "These states are calculated without spin–orbit coupling, which would split I 5p.", "The remaining notes are on the crystal's structure and ground state.", "The gap in r²SCAN+rVV10 is typically 20 to 30% too narrow, by our tests.", "With spin–orbit coupling a gap in r²SCAN+rVV10 is usually too narrow, so it needn't be nearer the real one than the gap without."], "caution": "Some of these results are doubtful; see the notes after them.", "values": {"filled_shells": {"Si 3p": {"electrons_per_atom": 2.5, "centre_eV": -2.25, "lower_mark_eV": null, "upper_mark_eV": -1.8}, "H 1s": {"electrons_per_atom": 1.1, "centre_eV": -3.73, "lower_mark_eV": -7.1, "upper_mark_eV": -1.8}, "I 5p": {"electrons_per_atom": 5.7, "centre_eV": -0.47, "lower_mark_eV": -1.2, "upper_mark_eV": 0.0}}, "shares_within_0.3_eV_of_the_valence_band_top_percent": {"I 5p": 95, "H 1s": 3, "the rest": 1}, "shares_within_0.3_eV_of_the_conduction_band_bottom_percent": {"H 1s": 34, "Si 3p": 19, "I 5p": 1, "the rest": 46}, "shares_of_the_highest_filled_state_percent": {"I 5p": 93, "H 1s": 5, "the rest": 1}, "shares_of_the_lowest_empty_state_percent": {"H 1s": 34, "Si 3p": 19, "I 5p": 1, "the rest": 46}}, "structure": {"cell": {"a": 4.624, "b": 4.59, "c": 8.011, "alpha": 89.42, "beta": 93.99, "gamma": 118.85}, "sites": [["Li", "1a", 0, 0, 0], ["Si", "1a", 0.499, 0.3426, 0.4677], ["H", "1a", 0.0348, 0.947, 0.7421], ["H", "1a", 0.1793, 0.0678, 0.3962], ["H", "1a", 0.4644, 0.6437, 0.4932], ["H", "1a", 0.5841, 0.2441, 0.6338], ["H", "1a", 0.7659, 0.4118, 0.3561], ["H", "1a", 0.8879, 0.9753, 0.7351], ["I", "1a", 0.3457, 0.6682, 0.0403]], "relaxed_in": "r²SCAN+rVV10", "starting_structure": "a calculated one from the Alexandria database"}, "ground_state": {"method": "r²SCAN+rVV10", "program": "our DFT code", "energy_above_hull_meV_per_atom": 24, "magnetic_order": "none"}, "notes_on_the_results": {"notes": ["Part of Si 3p lies far down, among the s bands, which pull its lower mark down to −2.8 eV, so that isn't given as a value.", "The rest of the states lies in shells that aren't named, such as most elements' outer s, or in no orbital, as between the atoms. At the conduction-band bottom it is so large that the named shells are a poor description. Most metals' empty p shells aren't projected on, so their neighbours' counts and shares take in part of that weight."]}, "run_times": {"this_property": ["Our DFT code, r²SCAN+rVV10 single point with density of states (9 atoms, 144 k-points, 1,372-point k-mesh for the density of states): 25 s on 16 vCPUs (Intel Xeon)."]}}